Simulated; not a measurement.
{"series": "Loss of Et from GaEtₙH₃₋ₙ as a radical, in the gas", "what_changes": "the number of Et ligands, n", "about": "These values are gathered from the members' own records, and the series may have further members that aren't given here. A pair of members is compared in the methods that have both. The methods disagree on it if two put it in opposite orders, each by more than any stated margin, and it's otherwise too close to tell if one is within that margin. Signs are counted likewise. A percentage is null where the mean size is within the margin. Agreement between methods doesn't show that they're right.", "quantities": [{"quantity": "the reaction's enthalpy at 298 K, in kJ/mol", "methods_and_checks": ["Single points, in Gaussian bases, on PBE0-D3(BJ) structures, with shared vibrational and spin–orbit terms. CCSD(T) is in a triple-zeta basis, with MP2's correction to quadruple zeta. A member may never have been made. The check that follows covers only the members that are marked as within it. On 36 measured main-group bond enthalpies (nearly all to H, halogens or alkyls, and none of them to Ga or In), ωB97M-V is off by a mean of 10 kJ/mol (3.1%), and passes the marks that were set beforehand."], "members": [{"member": "GaH2Et", "ωB97M-V": 294.5, "PBE0-D3(BJ)": 284.2, "r²SCAN-D4": 270.1, "ωB97M(2)": 301.4, "CCSD(T)": 300.8}, {"member": "GaHEt2", "ωB97M-V": 293.2, "PBE0-D3(BJ)": 281.4, "r²SCAN-D4": 267.2, "ωB97M(2)": 299.5, "CCSD(T)": 299.0}, {"member": "GaEt3", "ωB97M-V": 293.1, "PBE0-D3(BJ)": 279.8, "r²SCAN-D4": 265.5, "ωB97M(2)": 298.5, "CCSD(T)": 298.2}], "agreement": {"margin": 4.0, "all methods": {"on_each_member's_sign": {"agree": 3, "disagree": 0}, "on_each_pair's_order": {"agree": 0, "disagree": 0, "too_close_to_tell": 3}}, "PBE0-D3(BJ) against ωB97M-V": {"on_each_member's_sign": {"agree": 3, "disagree": 0}, "on_each_pair's_order": {"agree": 0, "disagree": 0, "too_close_to_tell": 3}, "mean_difference": -11.8, "mean_absolute_difference_as_percent_of_the_mean_size": 4.0, "mean_absolute_difference_in_changes_between_members_as_percent_of_their_mean_size": null}, "r²SCAN-D4 against ωB97M-V": {"on_each_member's_sign": {"agree": 3, "disagree": 0}, "on_each_pair's_order": {"agree": 0, "disagree": 0, "too_close_to_tell": 3}, "mean_difference": -26.0, "mean_absolute_difference_as_percent_of_the_mean_size": 8.9, "mean_absolute_difference_in_changes_between_members_as_percent_of_their_mean_size": null}, "ωB97M(2) against ωB97M-V": {"on_each_member's_sign": {"agree": 3, "disagree": 0}, "on_each_pair's_order": {"agree": 0, "disagree": 0, "too_close_to_tell": 3}, "mean_difference": 6.2, "mean_absolute_difference_as_percent_of_the_mean_size": 2.1, "mean_absolute_difference_in_changes_between_members_as_percent_of_their_mean_size": null}, "CCSD(T) against ωB97M-V": {"on_each_member's_sign": {"agree": 3, "disagree": 0}, "on_each_pair's_order": {"agree": 0, "disagree": 0, "too_close_to_tell": 3}, "mean_difference": 5.73, "mean_absolute_difference_as_percent_of_the_mean_size": 2.0, "mean_absolute_difference_in_changes_between_members_as_percent_of_their_mean_size": null}}}, {"quantity": "the length of the bond that breaks, in Å", "methods_and_checks": ["Relaxed in PBE0-D3(BJ), in the DFT code. On 33 measured gas-phase bond lengths, PBE0-D3(BJ) is off by a mean of 0.009 Å (0.5%), and passes the marks that were set beforehand."], "members": [{"member": "GaH2Et", "PBE0-D3(BJ)": 1.962}, {"member": "GaHEt2", "PBE0-D3(BJ)": 1.968}, {"member": "GaEt3", "PBE0-D3(BJ)": 1.974}]}]}